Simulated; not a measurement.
{"formula": "Tl2S", "space_group": "P3", "property": "relaxed structure and ground state", "method": {"name": "PBE0", "program": "dft", "in_general": "The crystal is relaxed with density functional theory in a plane-wave PAW code, using PBE0, a hybrid functional with a quarter of exact exchange, with spin. DFT starts from a learned potential's guess (PET-MAD or PET-OMat) where that lies near the starting structure, and from the starting structure too where the guess goes far. A few collinear magnetic orders are tried wherever a moment survives, and the relaxation keeps the starting symmetry unless such an order lowers it. All this is at 0 K, for perfectly ordered crystals, without zero-point energy, spin–orbit coupling, a Hubbard U or long-range dispersion forces. Here r²SCAN relaxes each crystal first and searches its magnetic orders. PBE0 then relaxes it again on a coarser k-mesh, and its energy is corrected to the usual mesh by the change that r²SCAN shows between the two. In HSE06, where we tested it, that leaves an error of about 2 meV per atom in an insulator, and up to 20 in a metal. Where both functionals give a crystal no moments and a gap of over 0.15 eV, and r²SCAN shows that the coarser mesh displaces its structure, that is corrected in the same way.", "caveats": ["Here k is in the reciprocal axes of the conventional cell. PBE0 is meant for wide gaps. In our tests, those that it put under 5 eV were 0.5 eV too wide on average, though ZnO's and AgCl's were a little too narrow.", "Spin–orbit coupling, which is left out, may narrow this gap. In our tests on 202 insulators with thallium, pooled over methods from PBE and r²SCAN to hybrids and G₀W₀, it took 0.15 eV off the gap in the median, and up to 1.0."]}, "values": {"volume_Å3_per_atom": 32.06, "density_g_per_cm3": 7.61, "formation_energy_eV_per_atom": -0.389, "band_gap_eV": 1.82, "least_direct_gap_eV": 2.29, "magnetic_order": "none"}, "structure": {"cell": {"a": 7.157, "c": 6.505}, "sites": [["Tl", "3d", 0.0041, 0.3021, 0], ["Tl", "3d", 0.3671, 0.3624, 0.5126], ["S", "1a", 0, 0, 0.3304], ["S", "1b", "1/3", "2/3", 0.2278], ["S", "1c", "2/3", "1/3", 0.2132]], "relaxed_in": "PBE0", "starting_structure": "a measured one from the Crystallography Open Database", "before_relaxation": {"space_group": "R3", "cell": {"a": 12.15, "c": 18.19}, "sites": [["Tl", "9b", 0.0773, 0.8743, 0], ["Tl", "9b", 0.0935, 0.562, 0.9812], ["Tl", "9b", 0.0948, 0.5679, 0.3122], ["Tl", "9b", 0.1986, 0.426, 0.8494], ["Tl", "9b", 0.2045, 0.0791, 0.8298], ["Tl", "9b", 0.2066, 0.0821, 0.496], ["S", "3a", 0, 0, 0.1146], ["S", "3a", 0, 0, 0.3859], ["S", "3a", 0, 0, 0.7187], ["S", "9b", 0.0025, 0.663, 0.105], ["S", "9b", 0.0099, 0.3425, 0.7248]]}}, "measured": ["The calculation began from the structure of COD 9012277 (Giester et al., Journal of Solid State Chemistry, 2002, doi:10.1006/jssc.2002.9711)."], "notes_on_the_results": {"notes": ["Relaxed Tl₂S: space group P3, 9 atoms in the primitive cell, 32.06 Å³ per atom, 7.61 g/cm³", "The crystal began in space group R3 with 27 atoms in the primitive cell, and ended within 0.03 Å of this higher symmetry.", "Neighbours: Tl1 has 3 S (1 at 2.89, 1 at 2.90 and 1 at 3.04 Å) and 2 Tl at 3.72 Å [TlS₃, with angles of 90 and 91°]. Tl2 has 3 S (1 at 2.87, 1 at 2.96 and 1 at 2.98 Å) [TlS₃ trigonal pyramid]. S1 has 6 Tl (3 at 2.87 and 3 at 3.04 Å) [STl₆ octahedron, angles 75 to 104°]. S2 has 6 Tl (3 at 2.90 and 3 at 2.96 Å) [STl₆ octahedron, angles 85 to 96°]. S3 has 6 Tl (3 at 2.89 and 3 at 2.98 Å) [STl₆ octahedron, angles 82 to 99°].", "The strongest bonds, judged by their lengths, form layers, and the shortest contact between those is Tl–Tl at 3.98 Å.", "DFT ends in this structure both from the starting structure and from a learned potential's guess. Those two relaxations were in r²SCAN, from whose result PBE0 went on.", "Formation energy: −0.389 eV per atom, from hcp Tl (space group P6_3/mmc) and orthorhombic S₈ (space group Fddd).", "Magnetism: no moments.", "r²SCAN had relaxed the crystal to 30.59 Å³ per atom.", "Band gap (PBE0): 1.82 eV, indirect, from Γ to M. The least direct gap is 2.29 eV, at a point near k = (0.08, 0.2, 0.09). Spin–orbit coupling, which is left out, may narrow this gap. In our tests on 202 insulators with thallium, pooled over methods from PBE and r²SCAN to hybrids and G₀W₀, it took 0.15 eV off the gap in the median, and up to 1.0. On this structure r²SCAN's gap is 1.00 eV, and its least direct gap is 1.46 eV. Here k is in the reciprocal axes of the conventional cell. PBE0 is meant for wide gaps. In our tests, those that it put under 5 eV were 0.5 eV too wide on average, though ZnO's and AgCl's were a little too narrow."]}, "run_times": {"this_calculation": ["The learned potential PET-MAD, first guess at the structure, which DFT may not use (27 atoms): 13 s on 4 vCPUs (AMD EPYC).", "r²SCAN single point, 3 runs (27 atoms): from 12 s (3×3×3 k-mesh, spin-polarised) to 30 s (4×4×4 k-mesh) on 16 vCPUs, summing to 55 s.", "r²SCAN single point, 2 runs: 10 s (9 atoms, 150 k-points) and 22 s (27 atoms, 9 k-points) on 4 vCPUs (AMD EPYC).", "r²SCAN relaxation, 5 runs (27 atoms): from 8 s (2×2×2 k-mesh, 6 steps) to 27 s (50 k-points, 6 steps) on 16 vCPUs (AMD EPYC), summing to 89 s.", "PBE0 relaxation (27 atoms, 9 k-points, 17 steps): 3.8 min on 16 vCPUs (AMD EPYC).", "r²SCAN single point with band energies, 3 runs (9 atoms, 4×4×4 k-mesh): from 9 s (bands at 15 k-points) to 15 s (bands at 49 k-points) on 4 vCPUs (AMD EPYC), summing to 37 s.", "PBE0 single point with band energies (9 atoms, 4×4×4 k-mesh, bands at 3 k-points): 80 s on 16 vCPUs (Intel Xeon).", "Together these used 2.1 vCPU-hours."]}}